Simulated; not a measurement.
{"series": "on AlN(10-10), with one NH₂ on each top Al and one H on each top N: first AlEt₃ monomer binds at N–H and loses Et as C₂H₆; and in this step NH₃ replaces the grafted group's Et with NH₂, releasing C₂H₆, with or without a helper, whose own adsorption counts in energies from the gas", "what_changes": "the helping molecule", "about": "These values are gathered from the members' own records, and the series may have further members that aren't given here. A pair of members is compared in the methods that have both. The methods disagree on it if two put it in opposite orders, each by more than any stated margin, and it's otherwise too close to tell if one is within that margin. Signs are counted likewise. A percentage is null where the mean size is within the margin. Agreement between methods doesn't show that they're right.", "quantities": [{"quantity": "the barrier from the lowest earlier minimum on the surface to the saddle, in eV", "methods_and_checks": ["Plane-wave PAW DFT on slabs in the DFT code, with no zero-point terms. A learned potential proposed the structures, r²SCAN+rVV10 converged them, and any other method is a single point on those. This sort of step missed our check against measurements. Against 4 measured apparent activation energies, of silanes with silica's OH and of water with Al–CH₃, with zero-point terms added, r²SCAN+rVV10 was off by 0.27 eV on average (31% of their mean size), and too low in 2. On the same structures the error was 0.26 eV (30%) in HSE06-D3(BJ), 0.28 eV (33%) in rev-vdW-DF2, 0.48 eV (56%) in RPBE. Of 5 differences over 0.3 eV between those cases, r²SCAN+rVV10 had the right sign in 3, and was off by 0.45 eV (55%) on average. One reference was measured in supercritical CO₂, and one is our slope through two measured rates. No barrier of a metal precursor, or on a nitride, was checked. As a rough test of energies, one molecule's ligand exchanges in r²SCAN+rVV10 released this share of a whole cycle's measured heat, which includes the film's condensation: 72% for Al₂O₃. RPBE has no dispersion term, so can put a state that dispersion binds, as it does a large adsorbed molecule, far too high. The methods' agreement is therefore also counted without it."], "members": [{"member": "none", "note": "Its own record lists a doubt.", "r²SCAN+rVV10": 1.39, "HSE06-D3(BJ)": 1.51, "rev-vdW-DF2": 1.36, "RPBE": 1.07, "ωB97M-V": 1.6}, {"member": "one NH₃ from the gas, which passes the proton on", "note": "Its own record lists a doubt.", "r²SCAN+rVV10": 1.76, "HSE06-D3(BJ)": 1.92, "rev-vdW-DF2": 1.69, "RPBE": 1.3, "ωB97M-V": 2.0}], "agreement": {"margin": 0.03, "all methods but RPBE": {"on_each_member's_sign": {"agree": 2, "disagree": 0}, "on_each_pair's_order": {"agree": 1, "disagree": 0}}, "all methods": {"on_each_member's_sign": {"agree": 2, "disagree": 0}, "on_each_pair's_order": {"agree": 1, "disagree": 0}}, "HSE06-D3(BJ) against r²SCAN+rVV10": {"on_each_member's_sign": {"agree": 2, "disagree": 0}, "on_each_pair's_order": {"agree": 1, "disagree": 0}, "mean_difference": 0.14, "mean_absolute_difference_as_percent_of_the_mean_size": 8.9, "mean_absolute_difference_in_changes_between_members_as_percent_of_their_mean_size": 10.8}, "rev-vdW-DF2 against r²SCAN+rVV10": {"on_each_member's_sign": {"agree": 2, "disagree": 0}, "on_each_pair's_order": {"agree": 1, "disagree": 0}, "mean_difference": -0.05, "mean_absolute_difference_as_percent_of_the_mean_size": 3.2, "mean_absolute_difference_in_changes_between_members_as_percent_of_their_mean_size": 10.8}, "ωB97M-V against r²SCAN+rVV10": {"on_each_member's_sign": {"agree": 2, "disagree": 0}, "on_each_pair's_order": {"agree": 1, "disagree": 0}, "mean_difference": 0.225, "mean_absolute_difference_as_percent_of_the_mean_size": 14.3, "mean_absolute_difference_in_changes_between_members_as_percent_of_their_mean_size": 8.1}, "RPBE against r²SCAN+rVV10": {"on_each_member's_sign": {"agree": 2, "disagree": 0}, "on_each_pair's_order": {"agree": 1, "disagree": 0}, "mean_difference": -0.39, "mean_absolute_difference_as_percent_of_the_mean_size": 24.8, "mean_absolute_difference_in_changes_between_members_as_percent_of_their_mean_size": 37.8}}}, {"quantity": "the largest rise on the whole way from the reactants to the products, any desorption included, in eV", "methods_and_checks": ["Plane-wave PAW DFT on slabs in the DFT code, with no zero-point terms. A learned potential proposed the structures, r²SCAN+rVV10 converged them, and any other method is a single point on those. This sort of step missed our check against measurements. Against 4 measured apparent activation energies, of silanes with silica's OH and of water with Al–CH₃, with zero-point terms added, r²SCAN+rVV10 was off by 0.27 eV on average (31% of their mean size), and too low in 2. On the same structures the error was 0.26 eV (30%) in HSE06-D3(BJ), 0.28 eV (33%) in rev-vdW-DF2, 0.48 eV (56%) in RPBE. Of 5 differences over 0.3 eV between those cases, r²SCAN+rVV10 had the right sign in 3, and was off by 0.45 eV (55%) on average. One reference was measured in supercritical CO₂, and one is our slope through two measured rates. No barrier of a metal precursor, or on a nitride, was checked. As a rough test of energies, one molecule's ligand exchanges in r²SCAN+rVV10 released this share of a whole cycle's measured heat, which includes the film's condensation: 72% for Al₂O₃. RPBE has no dispersion term, so can put a state that dispersion binds, as it does a large adsorbed molecule, far too high. The methods' agreement is therefore also counted without it."], "members": [{"member": "none", "note": "Its own record lists a doubt.", "r²SCAN+rVV10": 1.39, "HSE06-D3(BJ)": 1.51, "rev-vdW-DF2": 1.36, "RPBE": 1.07, "ωB97M-V": 1.6}, {"member": "one NH₃ from the gas, which passes the proton on", "note": "Its own record lists a doubt.", "r²SCAN+rVV10": 1.76, "HSE06-D3(BJ)": 1.92, "rev-vdW-DF2": 1.69, "RPBE": 1.3, "ωB97M-V": 2.0}], "agreement": {"margin": 0.03, "all methods but RPBE": {"on_each_member's_sign": {"agree": 2, "disagree": 0}, "on_each_pair's_order": {"agree": 1, "disagree": 0}}, "all methods": {"on_each_member's_sign": {"agree": 2, "disagree": 0}, "on_each_pair's_order": {"agree": 1, "disagree": 0}}, "HSE06-D3(BJ) against r²SCAN+rVV10": {"on_each_member's_sign": {"agree": 2, "disagree": 0}, "on_each_pair's_order": {"agree": 1, "disagree": 0}, "mean_difference": 0.14, "mean_absolute_difference_as_percent_of_the_mean_size": 8.9, "mean_absolute_difference_in_changes_between_members_as_percent_of_their_mean_size": 10.8}, "rev-vdW-DF2 against r²SCAN+rVV10": {"on_each_member's_sign": {"agree": 2, "disagree": 0}, "on_each_pair's_order": {"agree": 1, "disagree": 0}, "mean_difference": -0.05, "mean_absolute_difference_as_percent_of_the_mean_size": 3.2, "mean_absolute_difference_in_changes_between_members_as_percent_of_their_mean_size": 10.8}, "ωB97M-V against r²SCAN+rVV10": {"on_each_member's_sign": {"agree": 2, "disagree": 0}, "on_each_pair's_order": {"agree": 1, "disagree": 0}, "mean_difference": 0.225, "mean_absolute_difference_as_percent_of_the_mean_size": 14.3, "mean_absolute_difference_in_changes_between_members_as_percent_of_their_mean_size": 8.1}, "RPBE against r²SCAN+rVV10": {"on_each_member's_sign": {"agree": 2, "disagree": 0}, "on_each_pair's_order": {"agree": 1, "disagree": 0}, "mean_difference": -0.39, "mean_absolute_difference_as_percent_of_the_mean_size": 24.8, "mean_absolute_difference_in_changes_between_members_as_percent_of_their_mean_size": 37.8}}}, {"quantity": "the saddle's energy from the gas, in eV", "methods_and_checks": ["Plane-wave PAW DFT on slabs in the DFT code, with no zero-point terms. A learned potential proposed the structures, r²SCAN+rVV10 converged them, and any other method is a single point on those. This sort of step missed our check against measurements. Against 4 measured apparent activation energies, of silanes with silica's OH and of water with Al–CH₃, with zero-point terms added, r²SCAN+rVV10 was off by 0.27 eV on average (31% of their mean size), and too low in 2. On the same structures the error was 0.26 eV (30%) in HSE06-D3(BJ), 0.28 eV (33%) in rev-vdW-DF2, 0.48 eV (56%) in RPBE. Of 5 differences over 0.3 eV between those cases, r²SCAN+rVV10 had the right sign in 3, and was off by 0.45 eV (55%) on average. One reference was measured in supercritical CO₂, and one is our slope through two measured rates. No barrier of a metal precursor, or on a nitride, was checked. As a rough test of energies, one molecule's ligand exchanges in r²SCAN+rVV10 released this share of a whole cycle's measured heat, which includes the film's condensation: 72% for Al₂O₃. RPBE has no dispersion term, so can put a state that dispersion binds, as it does a large adsorbed molecule, far too high. The methods' agreement is therefore also counted without it."], "members": [{"member": "none", "note": "Its own record lists a doubt.", "r²SCAN+rVV10": 0.96, "HSE06-D3(BJ)": 1.09, "rev-vdW-DF2": 0.98, "RPBE": 1.08, "ωB97M-V": 1.18}, {"member": "one NH₃ from the gas, which passes the proton on", "note": "Its own record lists a doubt.", "r²SCAN+rVV10": 0.89, "HSE06-D3(BJ)": 1.06, "rev-vdW-DF2": 0.9, "RPBE": 1.27, "ωB97M-V": 1.17}], "agreement": {"margin": 0.03, "all methods but RPBE": {"on_each_member's_sign": {"agree": 2, "disagree": 0}, "on_each_pair's_order": {"agree": 0, "disagree": 0, "too_close_to_tell": 1}}, "all methods": {"on_each_member's_sign": {"agree": 2, "disagree": 0}, "on_each_pair's_order": {"agree": 0, "disagree": 1}}, "HSE06-D3(BJ) against r²SCAN+rVV10": {"on_each_member's_sign": {"agree": 2, "disagree": 0}, "on_each_pair's_order": {"agree": 0, "disagree": 0, "too_close_to_tell": 1}, "mean_difference": 0.15, "mean_absolute_difference_as_percent_of_the_mean_size": 16.2, "mean_absolute_difference_in_changes_between_members_as_percent_of_their_mean_size": 57.1}, "rev-vdW-DF2 against r²SCAN+rVV10": {"on_each_member's_sign": {"agree": 2, "disagree": 0}, "on_each_pair's_order": {"agree": 1, "disagree": 0}, "mean_difference": 0.015, "mean_absolute_difference_as_percent_of_the_mean_size": 1.6, "mean_absolute_difference_in_changes_between_members_as_percent_of_their_mean_size": 14.3}, "ωB97M-V against r²SCAN+rVV10": {"on_each_member's_sign": {"agree": 2, "disagree": 0}, "on_each_pair's_order": {"agree": 0, "disagree": 0, "too_close_to_tell": 1}, "mean_difference": 0.25, "mean_absolute_difference_as_percent_of_the_mean_size": 27.0, "mean_absolute_difference_in_changes_between_members_as_percent_of_their_mean_size": 85.7}, "RPBE against r²SCAN+rVV10": {"on_each_member's_sign": {"agree": 2, "disagree": 0}, "on_each_pair's_order": {"agree": 0, "disagree": 1}, "mean_difference": 0.25, "mean_absolute_difference_as_percent_of_the_mean_size": 27.0, "mean_absolute_difference_in_changes_between_members_as_percent_of_their_mean_size": 371.4}}}, {"quantity": "the adsorption energy, in eV", "methods_and_checks": ["Plane-wave PAW DFT on slabs in the DFT code, with no zero-point terms. A learned potential proposed the structures, r²SCAN+rVV10 converged them, and any other method is a single point on those. This sort of step missed our check against measurements. Against 4 measured apparent activation energies, of silanes with silica's OH and of water with Al–CH₃, with zero-point terms added, r²SCAN+rVV10 was off by 0.27 eV on average (31% of their mean size), and too low in 2. On the same structures the error was 0.26 eV (30%) in HSE06-D3(BJ), 0.28 eV (33%) in rev-vdW-DF2, 0.48 eV (56%) in RPBE. Of 5 differences over 0.3 eV between those cases, r²SCAN+rVV10 had the right sign in 3, and was off by 0.45 eV (55%) on average. One reference was measured in supercritical CO₂, and one is our slope through two measured rates. No barrier of a metal precursor, or on a nitride, was checked. As a rough test of energies, one molecule's ligand exchanges in r²SCAN+rVV10 released this share of a whole cycle's measured heat, which includes the film's condensation: 72% for Al₂O₃. RPBE has no dispersion term, so can put a state that dispersion binds, as it does a large adsorbed molecule, far too high. The methods' agreement is therefore also counted without it."], "members": [{"member": "none", "note": "Its own record lists a doubt.", "r²SCAN+rVV10": -0.43, "HSE06-D3(BJ)": -0.42, "rev-vdW-DF2": -0.38, "RPBE": 0.02, "ωB97M-V": -0.42}, {"member": "one NH₃ from the gas, which passes the proton on", "note": "Its own record lists a doubt.", "r²SCAN+rVV10": -0.87, "HSE06-D3(BJ)": -0.86, "rev-vdW-DF2": -0.79, "RPBE": -0.03, "ωB97M-V": -0.82}], "agreement": {"margin": 0.03, "all methods but RPBE": {"on_each_member's_sign": {"agree": 2, "disagree": 0}, "on_each_pair's_order": {"agree": 1, "disagree": 0}}, "all methods": {"on_each_member's_sign": {"agree": 0, "disagree": 0, "too_close_to_tell": 2}, "on_each_pair's_order": {"agree": 1, "disagree": 0}}, "HSE06-D3(BJ) against r²SCAN+rVV10": {"on_each_member's_sign": {"agree": 2, "disagree": 0}, "on_each_pair's_order": {"agree": 1, "disagree": 0}, "mean_difference": 0.01, "mean_absolute_difference_as_percent_of_the_mean_size": 1.5, "mean_absolute_difference_in_changes_between_members_as_percent_of_their_mean_size": 0.0}, "rev-vdW-DF2 against r²SCAN+rVV10": {"on_each_member's_sign": {"agree": 2, "disagree": 0}, "on_each_pair's_order": {"agree": 1, "disagree": 0}, "mean_difference": 0.065, "mean_absolute_difference_as_percent_of_the_mean_size": 10.0, "mean_absolute_difference_in_changes_between_members_as_percent_of_their_mean_size": 6.8}, "ωB97M-V against r²SCAN+rVV10": {"on_each_member's_sign": {"agree": 2, "disagree": 0}, "on_each_pair's_order": {"agree": 1, "disagree": 0}, "mean_difference": 0.03, "mean_absolute_difference_as_percent_of_the_mean_size": 4.6, "mean_absolute_difference_in_changes_between_members_as_percent_of_their_mean_size": 9.1}, "RPBE against r²SCAN+rVV10": {"on_each_member's_sign": {"agree": 0, "disagree": 0, "too_close_to_tell": 2}, "on_each_pair's_order": {"agree": 1, "disagree": 0}, "mean_difference": 0.645, "mean_absolute_difference_as_percent_of_the_mean_size": 99.2, "mean_absolute_difference_in_changes_between_members_as_percent_of_their_mean_size": 88.6}}}, {"quantity": "the reaction energy, in eV", "methods_and_checks": ["Plane-wave PAW DFT on slabs in the DFT code, with no zero-point terms. A learned potential proposed the structures, r²SCAN+rVV10 converged them, and any other method is a single point on those. This sort of step missed our check against measurements. Against 4 measured apparent activation energies, of silanes with silica's OH and of water with Al–CH₃, with zero-point terms added, r²SCAN+rVV10 was off by 0.27 eV on average (31% of their mean size), and too low in 2. On the same structures the error was 0.26 eV (30%) in HSE06-D3(BJ), 0.28 eV (33%) in rev-vdW-DF2, 0.48 eV (56%) in RPBE. Of 5 differences over 0.3 eV between those cases, r²SCAN+rVV10 had the right sign in 3, and was off by 0.45 eV (55%) on average. One reference was measured in supercritical CO₂, and one is our slope through two measured rates. No barrier of a metal precursor, or on a nitride, was checked. As a rough test of energies, one molecule's ligand exchanges in r²SCAN+rVV10 released this share of a whole cycle's measured heat, which includes the film's condensation: 72% for Al₂O₃. RPBE has no dispersion term, so can put a state that dispersion binds, as it does a large adsorbed molecule, far too high. The methods' agreement is therefore also counted without it."], "members": [{"member": "none", "note": "Its own record lists a doubt.", "r²SCAN+rVV10": -1.29, "HSE06-D3(BJ)": -1.24, "rev-vdW-DF2": -1.24, "RPBE": -1.39, "ωB97M-V": -1.23}, {"member": "one NH₃ from the gas, which passes the proton on", "note": "Its own record lists a doubt.", "r²SCAN+rVV10": -1.29, "HSE06-D3(BJ)": -1.24, "rev-vdW-DF2": -1.24, "RPBE": -1.39, "ωB97M-V": -1.23}], "agreement": {"margin": 0.03, "all methods but RPBE": {"on_each_member's_sign": {"agree": 2, "disagree": 0}, "on_each_pair's_order": {"agree": 0, "disagree": 0, "too_close_to_tell": 1}}, "all methods": {"on_each_member's_sign": {"agree": 2, "disagree": 0}, "on_each_pair's_order": {"agree": 0, "disagree": 0, "too_close_to_tell": 1}}, "HSE06-D3(BJ) against r²SCAN+rVV10": {"on_each_member's_sign": {"agree": 2, "disagree": 0}, "on_each_pair's_order": {"agree": 0, "disagree": 0, "too_close_to_tell": 1}, "mean_difference": 0.05, "mean_absolute_difference_as_percent_of_the_mean_size": 3.9, "mean_absolute_difference_in_changes_between_members_as_percent_of_their_mean_size": null}, "rev-vdW-DF2 against r²SCAN+rVV10": {"on_each_member's_sign": {"agree": 2, "disagree": 0}, "on_each_pair's_order": {"agree": 0, "disagree": 0, "too_close_to_tell": 1}, "mean_difference": 0.05, "mean_absolute_difference_as_percent_of_the_mean_size": 3.9, "mean_absolute_difference_in_changes_between_members_as_percent_of_their_mean_size": null}, "ωB97M-V against r²SCAN+rVV10": {"on_each_member's_sign": {"agree": 2, "disagree": 0}, "on_each_pair's_order": {"agree": 0, "disagree": 0, "too_close_to_tell": 1}, "mean_difference": 0.06, "mean_absolute_difference_as_percent_of_the_mean_size": 4.7, "mean_absolute_difference_in_changes_between_members_as_percent_of_their_mean_size": null}, "RPBE against r²SCAN+rVV10": {"on_each_member's_sign": {"agree": 2, "disagree": 0}, "on_each_pair's_order": {"agree": 0, "disagree": 0, "too_close_to_tell": 1}, "mean_difference": -0.1, "mean_absolute_difference_as_percent_of_the_mean_size": 7.8, "mean_absolute_difference_in_changes_between_members_as_percent_of_their_mean_size": null}}}]}